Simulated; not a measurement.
{"film": "amorphous In–Zn oxide (In:Zn = 1:2)", "defect": "one added H", "method": "Plane-wave PAW DFT in VASP 6.6.1, with the potentials In_d, Ga_d_GW, Zn, O and H, at 450 eV, in a periodic amorphous cell of about 72 metal atoms, made self-consistent at the one k-point (¼, ¼, ¼). Each run begins with a rough one in PBEsol, which in a charged cell gives a BRMIX warning, as it starts from neutral atoms. Every run is a single point at a structure that r²SCAN relaxed in our DFT code, in a cell that a learned potential had quenched. A defect's structure is a minimum from a search about one site. It needn't be the lowest there, nor its charge the stable one. The cell has one defect for about 100 O, and a uniform background cancels any charge. Its O are matched to the perfect film's by the least movement, which also names any vacant site, and a distance from the defect is from the nearest of that site and its H. r²SCAN and LAK are meta-GGAs, and HSE06 is a screened hybrid. A quadrupole coupling, as NMR sees it, is C_Q = eQV_zz/h, where V_zz is the largest principal value in size of the electric field gradient at the nucleus, with the atoms at rest and no spin. η is that tensor's asymmetry, from 0 to 1, and near 1 the sign of C_Q means little. Q is 2.85783 for ²H, −25.58 for ¹⁷O, 772 for ¹¹⁵In, 107 for ⁷¹Ga and 122 for ⁶⁷Zn, in mb (Pyykkö, Mol. Phys. 116, 1328, 2018), the last good to 8%. The cores are frozen, so their polarisation is left out. The atoms described are any H, any hydroxyl's O, the nearest metal to any H on metal and, where electrons are trapped, the nearby metal or pair of metals whose spheres gain most s electrons in r²SCAN. Beside an H, those must also match the metals that hold the electrons in our DFT code. If that leaves no O or no metal, the most changed one is added, which is that within 4 Å whose 1s level the defect moves most, up or down. In, Ga and Zn count as bonded to O within 2.65, 2.35 and 2.5 Å, and to H within 2.45, 2.2 and 2.25, and H to O within 1.3.", "film's_making": "The film is modelled by 7 cubic, periodic and stoichiometric cells of 156 atoms, with no surface and no hydrogen of their own. A learned potential cooled each from a melt, at 10 K/ps from 1,900 to 700 K, at no pressure. 1 more of this film's cells was dropped for beginning to crystallise. r²SCAN relaxed the cells to zero pressure, though a cube keeps a shear stress of about 1 GPa, and aged them: it put a vacancy (neutral, and +2) or a proton at each O, or a hydride beside each metal atom, relaxed, undid that and relaxed again, and kept any form that was over 0.04 eV lower with no O–O or metal–metal bond. A wider search can still find lower ones. A sputtered or ALD film isn't made so, and its structure may differ.", "known_errors": "Against PySCF's r²SCAN with all electrons in 11 small molecules, the gradients at In, Ga and Zn were on average 10 to 12% too small with the usual potentials, and 2 to 4% with semicore ones, which free the next s and p shells. With either they were about 4% too small at O, and 3% too large at H. In four cells of amorphous InGaZnO₄, semicore potentials raised In's by 10%, Ga's by 9% and Zn's by 4%. No value here is corrected for that. In five defects' cells with the usual potentials, a cutoff of 600 eV or four k-points moved an element's in r²SCAN by under 1% on average. No larger cell was tried, and no second code has repeated a film.", "lab_check": "Against seven measured couplings of Zn, Ga and O in crystalline oxides and hydroxides, r²SCAN's median miss was 20%, which misses our bar of 15%, LAK's 20% and HSE06's 18%. r²SCAN's were 20 to 26% too small at three Ga, 43% at the one Zn, and up to 17% too large at three O. With semicore potentials, which we tried afterwards, its median miss was 18%. We found none at In or H, or in a film.", "series": "Quadrupole couplings: added H atoms in amorphous In–Zn oxide (In:Zn = 1:2)", "cell": {"name": "cell 6, site 135", "atoms_with_no_defect": "In24 Zn48 O84", "side_Å": 12.61, "film's_density_g/cm³": 6.17}, "charge": "−1", "hydrogen_is": "H on metal", "atoms_within_4_Å_of_the_defect_or_described_below,_by_their_numbers_in_this_cell,_xyz_in_Å": "H 156: 0.00 0.00 0.00; Zn 25: -0.06 1.23 1.09; In 1: 1.96 0.50 -0.82; Zn 52: 0.67 -2.03 1.02; O 76: -1.24 -1.54 1.62; O 113: 0.41 0.72 -2.46; O 96: 2.29 -1.18 0.44; O 135: 1.62 2.07 0.48; O 91: -2.75 0.17 -1.04; Zn 41: -2.82 -1.05 0.55; O 106: -1.45 2.60 0.79; O 77: -0.31 0.83 2.98; In 0: -1.64 0.34 -2.81; Zn 35: -1.02 -2.94 -1.35; O 148: -1.01 -1.71 -2.85; Zn 50: -0.40 -1.11 3.33; Zn 47: 1.00 -1.09 -3.28; O 99: 0.52 -3.63 -0.12; O 150: 2.85 -0.66 -2.37; In 21: -3.33 1.92 0.05; Zn 42: -1.04 3.63 -0.81; O 97: -3.45 0.53 1.69; O 80: -2.60 -3.00 -0.20; Zn 34: 1.23 2.42 -2.94", "about_this_form": ["This form came from a search for H on metal, which usually isn't the lowest at this charge: in r²SCAN a hydroxyl beside a metal–metal bond is often lower."], "nuclei": [{"nucleus": "²H of atom 156", "is": "an H on metal", "neighbours_(and_how_many_O_each_metal_has)": "Zn at 1.64 Å (3 O), In at 2.18 Å (5 O); nearest O at 2.56 and 2.60 Å", "C_Q_MHz": {"r²SCAN": 0.042, "LAK": 0.043, "HSE06": 0.043}, "η": {"r²SCAN": 0.43, "LAK": 0.44, "HSE06": 0.41}}, {"nucleus": "¹⁷O of atom 135", "is": "the most changed O within 4 Å", "neighbours_(and_how_many_O_each_metal_has)": "Zn at 1.86 Å (4 O), Zn at 1.98 Å (3 O), In at 2.07 Å (5 O)", "from_the_defect_Å": 2.67, "in_the_perfect_film": "Zn at 1.88 Å (4 O), Zn at 1.90 Å (4 O), In at 2.07 Å (5 O)", "moved_from_there_Å": 0.11, "in_the_perfect_film_in_r²SCAN": {"C_Q_MHz": 3.99, "η": 0.42}, "C_Q_MHz": {"r²SCAN": 3.71, "LAK": 3.42, "HSE06": 3.92}, "η": {"r²SCAN": 0.35, "LAK": 0.34, "HSE06": 0.38}}, {"nucleus": "⁶⁷Zn of atom 25", "is": "the nearest metal to an H on metal", "neighbours": "O at 1.95, 1.97 and 1.98 Å; H at 1.65 Å; nearest metal In at 2.87 Å", "from_the_defect_Å": 1.64, "in_the_perfect_film": "O at 1.88, 1.92, 1.94 and 2.28 Å; nearest metal Zn at 2.78 Å", "moved_from_there_Å": 1.06, "in_the_perfect_film_in_r²SCAN": {"C_Q_MHz": 33.1, "η": 0.54}, "C_Q_MHz": {"r²SCAN": -12.4, "LAK": -12.8, "HSE06": -13.0}, "η": {"r²SCAN": 0.64, "LAK": 0.65, "HSE06": 0.64}}], "other_atoms_within_4_Å": {"columns": "the atom (and its neighbours), its distance from the defect in Å, C_Q in MHz in the perfect film in r²SCAN, the same here in r²SCAN, LAK and HSE06, and η here in r²SCAN", "rows": ["In 1 (5 O and 1 H, was 5 O) 2.18 376 311 306 328 0.69", "Zn 52 (4 O) 2.36 19.9 18.3 18.6 18.7 0.75", "O 76 (Zn4) 2.56 1.74 -2.00 -1.92 -2.07 0.73", "O 113 (In2Zn2) 2.59 -2.59 3.40 3.21 3.57 0.70", "O 96 (InZn2) 2.61 5.34 3.87 3.58 4.06 0.31", "O 91 (In2Zn2) 2.95 -2.56 -2.60 -2.44 -2.70 0.57", "Zn 41 (5 O) 3.06 12.6 16.6 17.0 17.1 0.56", "O 106 (In2Zn2) 3.08 -2.05 0.95 0.91 1.02 0.23", "O 77 (Zn4) 3.11 4.68 2.70 2.59 2.78 0.74", "In 0 (5 O) 3.27 223 210 208 226 0.91", "Zn 35 (4 O) 3.39 19.6 18.0 18.4 18.3 0.66", "O 148 (InZn3) 3.47 2.27 2.35 2.22 2.40 0.55", "Zn 50 (4 O) 3.53 32.9 29.4 29.9 29.7 0.15", "Zn 47 (5 O) 3.60 11.2 12.5 12.8 12.6 0.72", "O 99 (InZn3) 3.66 3.82 3.74 3.53 3.86 0.72", "O 150 (In2Zn2) 3.76 -2.04 2.18 1.97 2.32 0.82", "In 21 (6 O) 3.84 108 101 99 106 0.70", "Zn 42 (4 O) 3.86 -28.3 -28.9 -29.1 -30.3 0.52", "O 97 (In2Zn2) 3.88 -1.22 -1.26 -1.19 -1.31 0.60", "O 80 (Zn4) 3.98 1.98 1.88 1.73 1.93 0.94", "Zn 34 (4 O) 4.00 -15.7 -14.5 -14.7 -15.1 0.44"]}, "run_times": ["r²SCAN ground state, with core levels and field gradients, in VASP, 2 runs (156 to 157 atoms): 397 to 547 s each on 16 vCPUs (AMD EPYC).", "LAK ground state, with core levels and field gradients, in VASP (157 atoms): 764 s on 16 vCPUs (AMD EPYC).", "HSE06 ground state, with core levels and field gradients, in VASP (157 atoms): 2,374 s on 16 vCPUs (AMD EPYC)."]}